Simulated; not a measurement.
{"step": "H in the O vacancy + H on a nearby anion → the vacancy + H₂, in a cell of charge +2", "site": "a vacancy of O", "place": "0.6 Å into the amorphous Al₂O₃ from interface 1, amorphous Al₂O₃ under amorphous SiO₂", "stack": "amorphous Al₂O₃ on amorphous SiO₂", "series": ["the reactions of one O vacancy (at O128, a vacancy of O) in a stack of amorphous Al₂O₃ on amorphous SiO₂, by the reagent", "the step H in the O vacancy + H on a nearby anion → the vacancy + H₂, in a cell of charge +2, at the O vacancy of amorphous SiO₂ in a stack of amorphous Al₂O₃ on amorphous SiO₂, by its depth at interface 1, amorphous Al₂O₃ under amorphous SiO₂"], "model": "The clean cell has 235 atoms and is 11.0 × 11.0 Å in the plane. It repeats 11 Å of amorphous Al₂O₃ and 13 Å of amorphous SiO₂, with no vacuum. The periodic stack has 11 Å of amorphous Al₂O₃ and 13 Å of amorphous SiO₂, with two abrupt interfaces and no hydrogen. Both glasses were melted and quenched together, with walls to keep their cations from mixing, on the learned potential NEP89, and then annealed on the learned potential PET-MAD, while a restraint kept the layers from polarising along the normal. This one was chosen from 8 that r²SCAN relaxed, by their energies, gaps, built-in fields and odd coordinations. r²SCAN aged it by keeping whichever of 140 local disturbances lowered it, and relaxed its atoms and its period at a fixed area. It is one model of many possible local structures.", "method": "Plane-wave PAW DFT in our DFT code, with waves that fade out about a cutoff of 510 eV and end at 561, the one k-point (¼, ¼, ¼) and 0.01 eV of Gaussian smearing. A model of springs sketched routes for this step, with its possible partners and the sides from which they meet. A learned potential followed those, and proposed 4 routes. The meta-GGA r²SCAN took a single point at each one's top, and relaxed the ends of the lowest 2, with all atoms free in a fixed lattice. It ran a climbing-image nudged elastic band of five inner images on 2 of them, and the one with about the lowest top is given, with a preference for the named bonds and for low ends. The screened hybrid HSE06 then relaxed that route's ends and band again. The values in the double range-separated hybrid HISS are single points on HSE06's structures. A charge's periodic images are removed by this study's own solution of Komsa and Pasquarello's model for layered dielectrics. A band edge is the bulk's in the same functional, lined up by the potential in its layer. Every functional's start, top and end were solved with a search for lower electronic states. This is one step at one site of one model, and another mechanism can be lower. The energies have no vibrations, tunnelling or temperature.", "known_errors": "Against 10 measured activation energies of H₂'s reaction with dangling bonds and of the H's loss, with zero-point terms, HSE06 was 0.35 eV off on average (16% of their size). That missed our marks, but beat predicting no change between like cases. The others' mean misses were: HISS 0.36 eV (17%), r²SCAN 0.39 eV (18%). At the Si and Ge of a channel, its barriers counted from H₂ in the gas were on average 0.33 eV too low (21%), and its energies to free an H atom 0.48 eV too high (18%). Some of the measured barriers count from H₂ dissolved in the oxide, which could move that first error by 0.1 eV (6%) either way. Those are all in Si, SiGe, SiC or SiO₂, and no other material's, passivant's or step's energy was checked. In 162 cases drawn at random, a wider search from another seed found a top over 0.1 eV lower in r²SCAN for 11, by up to 1.05 eV (65% of its barrier). In 124 cases, VASP's r²SCAN barrier on the same structures differed by 0.01 eV on average (0.9%).", "notes": ["In HSE06 and r²SCAN the end's H₂ is stretched, so it is bound to the site and not free."], "conventions": "The reaction energy is the end's less the start's. Each is this route's own local minimum, with the reactants or the products side by side, and their lowest form can lie well under it. Atoms keep their numbers in the clean stack, but for added ones and the site's own H, which follow those, and z runs across the layers. Each near atom is given in one periodic image, so a bond may cross the cell's edge. An IAO charge is an atom's charge in our DFT code's intrinsic atomic orbitals. This thin cell's gap is wider than the bulk's, so it can hold a carrier on atoms that it would leave in a thick layer.", "bonds_in_HSE06": {"broken": ["O57–H237", "Si132–H236"], "formed": ["H236–H237"]}, "barrier_eV": {"HSE06": 1.13, "HISS": 1.24, "r²SCAN": 0.94}, "reverse_barrier_eV": {"HSE06": 0.19, "HISS": 0.24, "r²SCAN": 0.15}, "reaction_energy_eV": {"HSE06": 0.94, "HISS": 1.0, "r²SCAN": 0.79}, "agreement_of_the_functionals": {"spread_of_the_barrier": "0.30 eV, or 27% of HSE06's barrier", "all_give_the_reaction_energy_one_sign": true}, "paths": {"HSE06": {"distance_along_it_angstrom": [0.0, 0.67, 1.41, 1.98, 2.59, 3.31, 4.02], "uncorrected_energy_eV": [0.0, 0.02, 0.03, 0.2, 1.1, 0.96, 0.91], "lengths_angstrom": {"Al38–H236": [2.66, 2.7, 2.75, 2.85, 2.83, 2.86, 3.46], "O57–H237": [0.99, 0.97, 0.98, 1.01, 1.67, 2.36, 2.51], "Si132–H236": [1.48, 1.48, 1.49, 1.5, 1.75, 1.88, 1.95], "H236–H237": [2.97, 2.34, 1.73, 1.37, 0.82, 0.77, 0.78]}}, "r²SCAN": {"distance_along_it_angstrom": [0.0, 0.57, 1.15, 1.74, 2.19, 2.64, 3.12], "uncorrected_energy_eV": [0.0, 0.01, 0.26, 0.93, 0.86, 0.82, 0.78], "lengths_angstrom": {"Al38–H236": [2.7, 2.76, 2.86, 2.82, 2.75, 3.05, 3.43], "O57–H237": [0.97, 0.98, 1.04, 1.73, 2.17, 2.42, 2.53], "Si132–H236": [1.48, 1.5, 1.52, 1.77, 1.86, 1.91, 1.97], "H236–H237": [2.08, 1.67, 1.27, 0.81, 0.77, 0.77, 0.78]}}}, "hydrogen's_vibrations_in_r²SCAN": {"moving_atoms_with_all_others_held": ["H236", "H237"], "harmonic_modes_per_cm": {"start": [206, 828, 894, 1129, 2177, 3547], "top": ["231i", 461, 590, 769, 1187, 3239], "end": [345, 436, 484, 832, 990, 3892]}, "zero_point_energy_to_add_eV": {"barrier": {"H": -0.157, "D": -0.111}, "reverse_barrier": {"H": -0.045, "D": -0.032}, "reaction_energy": {"H": -0.112, "D": -0.079}}}, "rates": {"about": "Estimates as (kT/h) exp(−barrier/kT), with any zero-point term above, and with no entropy or tunnelling. They are for atoms that already lie as at that end, so the supply of a reactant isn't in them. A barrier under 0.15 eV has none, nor has a path with no top between its ends, or an end that is held or that lies over a dip. The isotope ratio is from the harmonic partition functions of the modes above. An error of 0.1 eV is a factor of 18 at 125 °C, and of 6 at 400 °C.", "forward at 125 °C": {"log10_per_second": {"HSE06": 0.6, "HISS": -0.8, "r²SCAN": 3.0}, "spread_in_decades": 3.8, "rate_over_that_with_D_for_every_moving_H": 3.9}, "forward at 400 °C": {"log10_per_second": {"HSE06": 5.9, "HISS": 5.0, "r²SCAN": 7.3}, "spread_in_decades": 2.3, "rate_over_that_with_D_for_every_moving_H": 2.3}, "reverse at 125 °C": {"log10_per_second": {"HISS": 10.5}, "rate_over_that_with_D_for_every_moving_H": 1.9}, "reverse at 400 °C": {"log10_per_second": {"HISS": 11.7}, "rate_over_that_with_D_for_every_moving_H": 1.7}}, "electrons_in_HSE06": {"gap of amorphous Al₂O₃, eV": 5.44, "start": {"iao_charges": {"H236": -0.2, "H237": 0.43, "Si132": 1.54, "Al38": 1.36, "O57": -0.75}}, "top": {"iao_charges": {"H236": -0.13, "H237": 0.24, "Si132": 1.75, "Al38": 1.35, "O57": -0.88}, "localised orbitals over the valence edge of amorphous Al₂O₃": [{"eV": 4.54, "spin": "both", "filling": 0.0, "largest_shares": {"H237": 0.21, "Si132": 0.21, "H236": 0.18, "O110": 0.09}}]}, "end": {"iao_charges": {"H236": 0.14, "H237": 0.04, "Si132": 1.75, "Al38": 1.35, "O57": -0.92}, "localised orbitals over the valence edge of amorphous Al₂O₃": [{"eV": 5.6, "spin": "both", "filling": 0.0, "largest_shares": {"Si132": 0.11, "H236": 0.09, "H237": 0.09, "O208": 0.07}}]}}, "ends_in_HSE06": {"start": [{"atom": "H236", "bonds_angstrom": {"Si132": 1.479}}, {"atom": "H237", "bonds_angstrom": {"O57": 0.986}}, {"atom": "Si132", "bonds_angstrom": {"H236": 1.479, "O110": 1.593, "O65": 1.617, "O208": 1.664}, "bond_angles_degrees": [106.5, 107.4, 107.5, 110.0, 112.2, 112.9]}, {"atom": "Al38", "bonds_angstrom": {"O98": 1.695, "O70": 1.734, "O96": 1.737, "O81": 1.926}, "bond_angles_degrees": [93.8, 96.4, 107.6, 110.2, 111.5, 130.6]}, {"atom": "O57", "bonds_angstrom": {"H237": 0.986, "Si162": 1.74, "Al11": 1.87}, "bond_angles_degrees": [98.9, 107.9, 144.4]}], "end": [{"atom": "H236", "bonds_angstrom": {"H237": 0.778}}, {"atom": "H237", "bonds_angstrom": {"H236": 0.778}}, {"atom": "Si132", "bonds_angstrom": {"O110": 1.54, "O65": 1.576, "O208": 1.597}, "bond_angles_degrees": [116.7, 117.9, 120.1]}, {"atom": "Al38", "bonds_angstrom": {"O98": 1.7, "O96": 1.74, "O70": 1.742, "O81": 1.882}, "bond_angles_degrees": [95.4, 97.4, 107.1, 111.0, 116.0, 125.7]}, {"atom": "O57", "bonds_angstrom": {"Si162": 1.611, "Al11": 1.725}, "bond_angles_degrees": [150.8]}]}, "near_atoms_in_HSE06_angstrom": {"start": {"H237": [1.14, -1.42, 1.04], "H236": [-0.46, 0.73, -0.24], "O57": [0.52, -1.77, 0.36], "Si132": [-0.34, 2.18, 0.02], "Si162": [-0.98, -2.14, 1.17], "O80": [-1.37, -0.92, 2.11], "O65": [0.19, 2.35, 1.54], "Al11": [1.76, -2.39, -0.89], "O208": [0.87, 2.76, -0.96], "O64": [2.9, -1.02, -0.79], "O70": [0.14, 1.27, -2.93], "Al38": [-1.45, 0.62, -2.7], "O96": [-1.32, -1.11, -2.72], "O224": [-2.05, -2.39, 0.01], "O110": [-1.7, 2.96, -0.26], "O98": [-2.73, 1.14, -1.71], "O60": [1.45, -2.27, -2.61], "O85": [2.91, -1.85, 1.62], "O124": [-0.7, -3.48, 1.97], "Al50": [2.61, 3.01, -0.27], "Si149": [3.94, -1.26, 0.53], "Si136": [0.78, 3.73, 2.2], "O219": [1.94, 4.11, 1.08], "Al23": [-4.37, 0.37, -2.04], "Si150": [2.66, -3.26, 2.51], "Al20": [-0.07, 1.23, -4.75], "O66": [1.7, -2.78, 3.67], "O121": [1.94, -4.3, 1.55], "O175": [-0.04, -0.79, -4.92], "O81": [-1.93, 0.82, -4.56], "Al36": [-2.02, -1.0, -5.22], "O75": [-4.39, 0.77, -3.79]}, "top, those over 0.1 Å from the start": {"H237": [0.0, 0.0, 0.0], "H236": [-0.47, 0.67, -0.13], "O57": [0.3, -1.64, 0.07], "Si132": [-0.26, 2.39, 0.12], "Si162": [-0.95, -2.09, 1.05], "O80": [-1.41, -0.89, 2.02], "O65": [0.2, 2.4, 1.64], "Al11": [1.69, -2.28, -0.83], "O224": [-2.18, -2.45, 0.04], "O124": [-0.62, -3.42, 1.87], "Si136": [0.83, 3.8, 2.28]}, "end, those over 0.1 Å from the start": {"H237": [-0.21, 0.67, -0.11], "H236": [-0.58, 0.63, 0.57], "O57": [0.29, -1.79, 0.01], "Si132": [-0.31, 2.52, 0.17], "Si162": [-0.94, -2.1, 1.0], "O80": [-1.4, -0.85, 1.92], "O65": [0.11, 2.5, 1.69], "Al11": [1.69, -2.31, -0.86], "O224": [-2.21, -2.48, 0.03], "O124": [-0.68, -3.4, 1.91], "Si136": [0.83, 3.87, 2.33]}}, "other_routes_in_r²SCAN": ["Its top lies 0.13 eV over the given one's."], "run_times": ["r²SCAN relaxation in our DFT code (235 atoms): 40 s on 16 vCPUs (AMD EPYC).", "r²SCAN single point with a search for lower states in our DFT code, 4 runs (235 to 236 atoms): 67 to 168 s each on 16 vCPUs (AMD EPYC, Intel Xeon).", "sketches of the reaction's routes from a model of springs: 5 s on 2 vCPUs (Intel Xeon).", "searches for saddles and their ends with a learned potential, and not DFT (236 atoms): 57 s on one shared H100.", "r²SCAN single point in our DFT code, 4 runs (236 atoms): 33 to 88 s each on 16 vCPUs (AMD EPYC, Intel Xeon, Intel Xeon 6975P-C).", "r²SCAN relaxation of a reaction's end in our DFT code, 4 runs (236 atoms): 51 to 298 s each on 16 vCPUs (AMD EPYC, AMD EPYC 9755, Intel Xeon, Intel Xeon 6975P-C).", "r²SCAN elastic band in our DFT code, 2 runs (236 atoms): 611 to 866 s each on 16 vCPUs (Intel Xeon).", "HSE06 relaxation in our DFT code (235 atoms): 16 s on one H200.", "HSE06 single point with a search for lower states in our DFT code (235 atoms): 25 s on one H200.", "HSE06 relaxation of a reaction's end in our DFT code, 2 runs (236 atoms): 260 to 704 s each on 16 vCPUs (AMD EPYC 9755, Intel Xeon).", "HSE06 elastic band in our DFT code (236 atoms): 3,946 s on 16 vCPUs (AMD EPYC).", "HSE06 single point with a search for lower states in our DFT code, 3 runs (236 atoms): 1,120 to 1,223 s each on 16 vCPUs (AMD EPYC, Intel Xeon, Intel Xeon 6975P-C).", "HISS single point with a search for lower states in our DFT code, 3 runs (236 atoms): 798 to 3,189 s each on 16 vCPUs (AMD EPYC, Intel Xeon).", "HISS single point with a search for lower states in our DFT code (235 atoms): 36 s on one H200.", "r²SCAN displacements of hydrogen in our DFT code, 3 runs (236 atoms): 257 to 443 s each on 16 vCPUs (AMD EPYC 9755, Intel Xeon)."]}